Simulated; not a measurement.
{"formula": "BiRuO4", "space_group": "Pc", "property": "magnetic ordering temperature, exchange couplings and magnons", "method": {"name": "r²SCAN linear response, with a classical Monte Carlo", "program": "The DFT code and UppASD 6.0.2"}, "notes": ["These values belong to the calculated collinear order, which may well not be the real one, and another order would have others.", "The spins are turned slightly, with all the electrons free to relax, and the energy is mapped on E = −Σ J e·e over pairs of unit vectors, so a positive J favours parallel spins.", "The magnons are from linear spin-wave theory without anisotropy.", "The Curie–Weiss temperature is much rougher than an ordering temperature, and can have the wrong sign where couplings compete.", "A coupling's neighbours are the number of such pairs that an atom of its first site has, on average.", "With the same couplings, quantum spins S would have mean-field and Curie–Weiss temperatures (S + 1)/S times as large as these classical ones.", "An element's sites are numbered as they come in the structure.", "The values leave out spin–orbit coupling.", "The remaining notes are on the crystal's structure and ground state.", "The magnetic orders were compared without spin–orbit coupling, which is strong on Ru, and can change which is lowest.", "r²SCAN can choose the wrong magnetic order, or give one to a crystal that really has none."], "caution": "Some of these results are doubtful; see the notes after them.", "structure": {"cell": {"a": 5.62, "b": 5.041, "c": 5.48, "beta": 102.64}, "sites": [["Bi", "2a", 0, 0.2203, 0], ["Ru", "2a", 0.4459, 0.2597, 0.5354], ["O", "2a", 0.1081, 0.3727, 0.4154], ["O", "2a", 0.3057, 0.0336, 0.7803], ["O", "2a", 0.5471, 0.4771, 0.2892], ["O", "2a", 0.7439, 0.083, 0.6356]], "relaxed_in": "r²SCAN", "starting_structure": "a calculated one from the Alexandria database"}, "values": {"neel_temperature_K": 240, "mean_field_temperature_K": 585, "curie_weiss_temperature_K": -526, "model_keeps_the_order": true, "magnon_bandwidth_meV": 136, "fastest_magnon_speed_km_per_s": 58, "slowest_magnon_speed_km_per_s": 8.4, "mean_spins_with_what_they_induce_μB": {"Ru": 2.34}, "chief_couplings": [{"pair": "Ru–Ru", "distance_Å": 3.66, "neighbours": 2, "spins": "opposed", "J_meV": -63.4}, {"pair": "Ru–Ru", "distance_Å": 3.79, "neighbours": 2, "spins": "parallel", "J_meV": -0.25}, {"pair": "Ru–Ru", "distance_Å": 5.04, "neighbours": 2, "spins": "opposed", "J_meV": 1.4}, {"pair": "Ru–Ru", "distance_Å": 5.48, "neighbours": 2, "spins": "parallel", "J_meV": 2.4}, {"pair": "Ru–Ru", "distance_Å": 6.26, "neighbours": 2, "spins": "opposed", "J_meV": -4.6}, {"pair": "Ru–Ru", "distance_Å": 6.94, "neighbours": 2, "spins": "opposed", "J_meV": -6.3}, {"pair": "Ru–Ru", "distance_Å": 7.45, "neighbours": 4, "spins": "opposed", "J_meV": 1.2}]}, "ground_state": {"method": "r²SCAN", "program": "dft", "energy_above_hull_meV_per_atom": 67, "magnetic_order": "antiferromagnetic"}, "notes_on_the_results": {"notes": ["In this calculation it is an insulator. The moments on O4 (0.27 μB) and O1 (0.11 μB) count as induced, and not as spins. Induced moments are by Hirshfeld's partitioning.", "All of one atom's couplings add up to: Ru +151 meV. In such a sum each counts as positive where it favours this order. The model fades them out between 7 and 14 Å, and each sum is of the faded ones, though the chief couplings are given whole. In the model, parallel spins lie 144 meV per spin above this order, with the structure held.", "In the model this order is stable against every small turn, so no spiral, canting or other order lies lower.", "In one direction its order has next to no stiffness, since its layers or chains are hardly coupled or since couplings cancel, and a lone layer or chain of such spins never quite orders. So the Monte Carlo's figure is only an estimate: the temperature at which the order spreads across the finite sample that was simulated, or across one of its layers. Whether and where the real crystal orders would depend on its anisotropy and on quantum fluctuations, which are left out.", "The response is on a k-mesh of 90 points, with a smearing of 0.05 eV.", "Moments on 4d and 5d elements, here Ru, often shrink when they're turned far, which this model leaves out.", "The remaining notes are on the crystal's structure and ground state.", "The crystal's relaxation began in space group P2_1/c with 12 atoms in the primitive cell, and didn't keep that symmetry.", "The crystal lies 67 meV per atom above another structure of this formula, one from Alexandria in space group P2_1/c.", "The pattern of the opposed spins is in doubt, since the order that was lowest in rougher runs seems to lack a change of structure by which the ground state gained.", "Without a U, the gap in r²SCAN of a compound with moments on an open d shell can be several times too narrow."]}, "run_times": {"this_property": ["r²SCAN single point (24 atoms, 48 k-points, spin-polarised, light settings): 9 s on 16 vCPUs (AMD EPYC).", "r²SCAN single point with exchange couplings (24 atoms, 90 k-points, spin-polarised): 22 min on 16 vCPUs (Intel Xeon).", "UppASD, classical Heisenberg Monte Carlo temperature scan with the model's ground state and spin waves (4 spins and 308 couplings per cell, supercells of some thousands of spins): 2.4 min on 2 vCPUs (AMD EPYC).", "Together these used 5.9 vCPU-hours."]}}